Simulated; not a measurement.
{"capacitor": "A film of polar (Pca2₁) Hf₀.₅Zr₀.₅O₂ (001), 8 cation planes thick, at the polar bulk's lattice, between W(110) electrodes, with Si in place of all the outermost cations at the top face", "model": "It's a periodic stack at 0 K, which starts as one domain with abrupt, coherent interfaces, though the search may move their outermost anions. One slab of the electrode joins the film's top to the next image's bottom, which shorts the capacitor. The cell's area is 79.2 Å², each plane has 6 of the film's cations, and the electrodes are strained onto it. The alloy is one ordered arrangement, with the same composition in every layer, so its gap can differ from a random alloy's. Unless a change is named, the film starts stoichiometric, with each face ending in half of a plane of O, one for each outermost cation. Polarisation is counted from the cubic fluorite's, with every O kept between its two planes of cations.", "method": "Plane-wave PAW DFT in VASP 6.6.1 at 520 eV, with 2 irreducible k-points, Gaussian smearing of 0.15 eV and no spin. For each face the learned potential PET-MAD proposed structures, from a basin-hopping search of the registry and the outermost atoms' places, at one orientation of the electrode. Where it found several low ones, they were ranked by three DFT steps each, in a film of 6 cation planes whose middle was held as in the bulk. The whole stack's atoms and its third cell vector were then relaxed in r²SCAN+rVV10, with PET-MAD proposing the steps. Every other method is a single point on that structure. A barrier is the distance from the Fermi level to the film's band edge, extrapolated to its outermost cations along the straight line of the electrostatic potential at its middle's atoms, whose slope is the field. In a polar (001) fluorite that line is fitted with a tail from each face, which falls to 31% a plane, so its field is the one that the middle would have without the faces' distortions. r²SCAN+rVV10's edges are those of a crystal that repeats the film's middle, on a Γ-centred mesh and without spin–orbit coupling. Each other method's edges are those, moved by its difference from r²SCAN+rVV10 in the bulk. r²SCAN+rVV10, PBEsol, LDA and RPBE, whose gaps are too small, are each self-consistent in the whole stack, as is TASK, whose gap is wider. The values with HSE06's edges keep r²SCAN+rVV10's potential and Fermi level in the stack. The polarisation is the Berry phase of the crystal that repeats the middle, and the displacement field adds the electrons' response to the film's field, by PBEsol's optical permittivity. A layer's offset is null where it lacks a fifth or more of the bulk's anions. A contact is a pair within 1.2 times the sum of its covalent radii, and isn't a bond where anions lie between two metals.", "known_errors": "These ideal interfaces miss our marks against measured ones, which are rough, oxidised and full of defects. Our 52 barriers with HSE06's edges are a mean of 0.6 eV (28%) off, counting three that we couldn't calculate as wholly wrong, and their changes between electrodes 0.47 eV (94%), with 71% of signs right. In GaN the Fermi level always came out too near the valence band, by up to 1.2 eV. In our own tests, HSE06 in the whole stack differed from its edges alone by a mean of 0.15 eV, and by up to 0.7 (25%). An electrode twice as thick moved two stacks' barriers by up to 0.07 eV (3%), and Quantum ESPRESSO matched VASP's PBEsol barriers to a mean of 0.01 eV (under 1%). The barriers' changes on switching also miss our mark. Eight are a mean of 0.7 eV (130%) from measured ones, which is worse than guessing no change. SrRuO₃'s screening length on BaTiO₃ is 2.1 and 3.4 times two measured ones. An electrode twice as thick moved two stacks' changes by 0.05 eV (14 and 10%). The four built-in voltages that we checked against measurements were a mean of 1.3 V (about 190%) off, and two had the wrong sign. These energies have no measured values to be checked against. Faces of nearly the same energy can have very different barriers, and the search can miss a lower one. Between HfO₂, Hf₀.₅Zr₀.₅O₂ and ZrO₂ on one electrode, beyond the usual shift between those films, 30% of the barriers differed by over 0.25 eV (14% of their mean), and the worst by 2.5 eV, which can reverse the change on switching. So such a difference may come from the face that was found, and not from the film or electrode.", "numerical_checks": {"polarised_upwards": "The relaxation took 7 DFT points, and left a largest force of 0.025 eV/Å. With the faces' tails fitted, r²SCAN+rVV10's voltage across the film, as the top's barrier less the bottom's, is -0.14 V, where a plain line gives -0.30. A single point with spin ended with no moment over 0.05 µB. A finer k-mesh moves PBEsol's barriers by up to 0.020 eV (0.5% of its gap), and the voltage across the film from -0.110 to -0.112 V (by 1%).", "polarised_downwards": "The relaxation took 10 DFT points, and left a largest force of 0.034 eV/Å. With the faces' tails fitted, r²SCAN+rVV10's voltage across the film, as the top's barrier less the bottom's, is -0.16 V, where a plain line gives -0.29. A single point with spin ended with no moment over 0.05 µB. A finer k-mesh moves PBEsol's barriers by up to 0.013 eV (0.3% of its gap), and the voltage across the film from -0.134 to -0.144 V (by 7%)."}, "doubts": ["Some of these results are doubtful; see the notes after them."], "the_film's_bulk": {"lattice": "stress-free", "atoms_in_its_cell": 12, "that_cell's_r²SCAN+rVV10_edges_A": [5.245, 5.035, 5.057], "angles_deg": [90.0, 90.0, 90.0], "gaps_eV": {"r²SCAN+rVV10": 4.59, "PBEsol": 4.03, "LDA": 3.97, "RPBE": 4.14, "TASK": 5.33, "HSE06": 5.75}, "the_polar_phase's_r²SCAN+rVV10_polarisation_across_the_film_uC_per_cm2": 54.7, "its_PBEsol_optical_permittivity": 5.22}, "the_electrodes": {"crystal": "bcc W", "face": "W(110)", "r²SCAN+rVV10_bulk_a_b_c_A": [3.153, 3.153, 3.153], "principal_strains_to_fit_the_film_percent": [2.1, 0.3], "atomic_planes": 5, "atoms_in_its_first_plane": {"W": 11}}, "on_switching": {"about": "Each polarity has its own lowest interfaces, so these include any change in their bonding or registry, which a real electrode may not follow. The effective screening length is ε₀ times the barrier's change over the displacement field's, and is negative where that bonding outweighs the imperfect screening.", "the_bottom_electrode": {"electron_barrier_with_the_polarisation_pointing_away_less_towards_it_eV": {"r²SCAN+rVV10": -0.57, "PBEsol": -0.52, "LDA": -0.51, "RPBE": -0.53, "TASK": -0.63, "the_methods_agree_in_sign": "yes", "PBEsol_on_a_finer_k-mesh": -0.51}, "r²SCAN+rVV10_effective_screening_length_A": -0.046}, "the_top_electrode": {"electron_barrier_with_the_polarisation_pointing_away_less_towards_it_eV": {"r²SCAN+rVV10": 0.55, "PBEsol": 0.5, "LDA": 0.51, "RPBE": 0.48, "TASK": 0.58, "the_methods_agree_in_sign": "yes", "PBEsol_on_a_finer_k-mesh": 0.48}, "r²SCAN+rVV10_effective_screening_length_A": 0.045}, "built-in_voltage_as_the_top's_electron_barrier_less_the_bottom's_interpolated_to_no_displacement_field_V": {"r²SCAN+rVV10": -0.15, "PBEsol": -0.12, "LDA": -0.12, "RPBE": -0.13, "TASK": -0.19, "the_methods_agree_in_sign": "yes"}, "mean_of_the_two_electron_barriers_upwards_less_downwards_eV": {"r²SCAN+rVV10": -0.56, "PBEsol": -0.51, "LDA": -0.51, "RPBE": -0.51, "TASK": -0.6, "the_methods_agree_in_sign": "yes"}, "energy_polarised_upwards_less_downwards_J_per_m2": {"r²SCAN+rVV10": 0.18, "PBEsol": 0.14, "LDA": 0.1, "RPBE": 0.29, "the_methods_agree_in_sign": "yes", "PBEsol_on_a_finer_k-mesh": 0.12}, "r²SCAN+rVV10_voltage_on_the_top_electrode_that_would_make_both_equally_stable_to_first_order_V": -0.17}, "what_the_change_does": {"about": "These are against the same capacitor with no change. The changed face was searched afresh, so they include any change in its reconstruction or registry, which can outweigh a small change's own effect.", "without_the_change": "It stays polar, with 107% of the bulk's polarisation across its middle.", "polarised_upwards": {"outcome": "It stays polar, with 96% of the bulk's polarisation across its middle.", "shift_of_the_top's_electron_barrier_eV": {"r²SCAN+rVV10": -0.71, "PBEsol": -0.63, "LDA": -0.63, "RPBE": -0.64, "TASK": -0.79, "the_methods_agree_in_sign": "yes"}}, "polarised_downwards": {"outcome": "It stays polar, with 102% of the bulk's polarisation across its middle.", "shift_of_the_top's_electron_barrier_eV": {"r²SCAN+rVV10": 0.31, "PBEsol": 0.31, "LDA": 0.32, "RPBE": 0.29, "TASK": 0.3, "the_methods_agree_in_sign": "yes"}}}, "polarised_upwards": {"outcome": "It stays polar, with 96% of the bulk's polarisation across its middle.", "between_the_outermost_cation_planes_A": 17.37, "barriers_at_the_bottom_and_top_eV": {"HSE06's edges on r²SCAN+rVV10's line-up": {"for_electrons": [1.89, 1.75], "for_holes": [3.89, 4.03]}, "r²SCAN+rVV10": {"for_electrons": [1.47, 1.33], "for_holes": [3.15, 3.29]}, "PBEsol": {"for_electrons": [1.23, 1.12], "for_holes": [2.82, 2.93]}, "LDA": {"for_electrons": [1.18, 1.06], "for_holes": [2.82, 2.94]}, "RPBE": {"for_electrons": [1.29, 1.18], "for_holes": [2.88, 2.98]}, "TASK": {"for_electrons": [1.78, 1.61], "for_holes": [3.57, 3.74]}, "PBEsol_on_a_finer_k-mesh": {"for_electrons": [1.25, 1.14], "for_holes": [2.8, 2.91]}}, "upward_field_in_the_film_MV_per_cm": {"r²SCAN+rVV10": -0.8, "PBEsol": -0.6, "LDA": -0.7, "RPBE": -0.6, "TASK": -1.0}, "r²SCAN+rVV10_in_the_middle": {"upward_polarisation_of_its_structure_at_no_field_uC_per_cm2": 52.5, "upward_displacement_field_uC_per_cm2": 52.1, "strain_across_the_film_percent": 0.0}, "r²SCAN+rVV10_cation_planes_from_the_bottom": {"height_A": [0.0, 2.5, 5.04, 7.57, 10.1, 12.62, 15.15, 17.37], "cations'_offset_above_their_layer's_anions_A": [null, 0.26, 0.28, 0.28, 0.28, 0.29, 0.31, null], "that_offset_in_the_bulk_A": [0.29, 0.29, 0.29, 0.29, 0.29, 0.29, 0.29, 0.29], "states_at_the_Fermi_level_per_eV_and_cation": [0.12, 0.0077, 0.00043, 4e-05, 7.7e-05, 0.00075, 0.0095, 0.035], "nearest_phase_of_each_pair_of_neighbouring_layers": ["polar upwards", "polar upwards", "polar upwards", "polar upwards", "polar upwards", "polar upwards", "polar upwards, but distorted"], "cations'_mean_Bader_charge_e": [2.43, 2.67, 2.67, 2.67, 2.67, 2.67, 2.67, 2.18]}, "r²SCAN+rVV10_interfaces": {"bottom": {"outermost_cations_to_the_electrode's_first_plane_A": 2.78, "that_plane's_buckling_A": 0.24, "outermost_non-metals'_heights_beyond_those_cations_A": {"O": [1.11, 1.18, 1.2, 1.35, 1.37, 1.47]}, "contacts_from_the_film_to_the_electrode": [{"pair": "O–W", "per_nm2": 18.9, "shortest_and_mean_A": [2.07, 2.18]}, {"pair": "Hf–W", "per_nm2": 15.1, "shortest_and_mean_A": [2.93, 3.51]}, {"pair": "Zr–W", "per_nm2": 13.9, "shortest_and_mean_A": [2.93, 3.4]}], "Bader_charge_of_the_electrode's_nearer_half_e_per_nm2": 3.18, "outermost_non-metals'_mean_Bader_charges_e": {"O": -1.26}, "search": "PET-MAD relaxed 192 structures, and DFT tried 4. In J/m² over the chosen one they had 0.00, 0.04, 0.20, 0.16 in r²SCAN+rVV10, roughly, and 0.00, 0.04, 0.13, 0.14 on PET-MAD."}, "top": {"outermost_cations_to_the_electrode's_first_plane_A": 2.37, "that_plane's_buckling_A": 0.32, "outermost_non-metals'_heights_beyond_those_cations_A": {"O": [0.15, 0.31, 0.34, 0.91, 1.05, 1.18]}, "contacts_from_the_film_to_the_electrode": [{"pair": "O–W", "per_nm2": 15.1, "shortest_and_mean_A": [2.03, 2.18]}, {"pair": "Si–W", "per_nm2": 16.4, "shortest_and_mean_A": [2.43, 2.76]}], "the_film_is_reconstructed_here": "Its outermost cations lie up to 1.2 Å from the bulk's sites.", "Bader_charge_of_the_electrode's_nearer_half_e_per_nm2": 4.2, "outermost_non-metals'_mean_Bader_charges_e": {"O": -1.46}, "search": "PET-MAD relaxed 192 structures, and DFT tried 4. In J/m² over the chosen one they had 0.00, 0.08, 0.22, 0.30 in r²SCAN+rVV10, roughly, and 0.00, 0.02, 0.07, 0.12 on PET-MAD."}}, "r²SCAN+rVV10_structure": {"formula": "O96Hf21Zr21Si6W55", "cell_A": [[5.245, 0.0, 0.0], [0.005, 15.105, 0.0], [1.179, -7.465, 31.324]], "only_these_atoms_are_printed": "those from 0.7 Å inside the outermost cations' planes to 3.7 Å outside", "atoms_x_y_z_A": "W 3.41 3.07 -2.91; W 0.66 4.58 -2.90; W 2.13 11.36 -2.89; W 3.90 0.50 -2.83; W 4.96 10.06 -2.83; W 1.55 14.25 -2.73; W 2.47 8.53 -2.73; W 0.99 1.78 -2.72; W 2.99 5.82 -2.70; W 0.03 7.15 -2.69; W 4.42 12.68 -2.67; O 1.38 9.99 -1.47; O 4.21 8.73 -1.37; O 3.36 14.21 -1.35; O 0.68 3.35 -1.20; O 3.30 4.24 -1.18; O 0.58 13.38 -1.11; Zr 2.44 12.67 -0.05; Hf 5.05 4.91 -0.04; Zr 2.41 2.61 -0.03; Hf 5.07 15.05 0.00; Zr 2.55 7.53 0.03; Hf 5.12 10.03 0.10; O 0.79 6.60 0.65; O 3.40 11.01 0.68; Si 0.28 12.66 17.04; Si 0.24 7.77 17.10; Si 2.80 14.97 17.22; Si 5.10 2.21 17.38; Si 2.97 10.67 17.47; O 1.88 11.97 17.52; O 4.58 11.35 17.69; O 4.12 0.86 17.72; Si 1.75 4.37 18.04; O 4.60 6.81 18.28; O 1.52 7.89 18.42; O 0.37 13.50 18.55; W 1.48 15.01 19.60; W 2.74 6.54 19.62; W 0.87 2.58 19.66; W 2.31 9.47 19.68; W 1.83 12.18 19.72; W 0.23 5.31 19.76; W 4.61 10.70 19.77; W 3.76 1.22 19.80; W 5.16 8.11 19.83; W 3.26 3.89 19.87; W 4.10 13.51 19.91"}}, "polarised_downwards": {"outcome": "It stays polar, with 102% of the bulk's polarisation across its middle.", "between_the_outermost_cation_planes_A": 17.47, "barriers_at_the_bottom_and_top_eV": {"HSE06's edges on r²SCAN+rVV10's line-up": {"for_electrons": [2.46, 2.3], "for_holes": [3.39, 3.55]}, "r²SCAN+rVV10": {"for_electrons": [2.04, 1.88], "for_holes": [2.65, 2.81]}, "PBEsol": {"for_electrons": [1.75, 1.61], "for_holes": [2.37, 2.5]}, "LDA": {"for_electrons": [1.69, 1.57], "for_holes": [2.38, 2.5]}, "RPBE": {"for_electrons": [1.82, 1.66], "for_holes": [2.41, 2.57]}, "TASK": {"for_electrons": [2.4, 2.19], "for_holes": [3.01, 3.23]}, "PBEsol_on_a_finer_k-mesh": {"for_electrons": [1.76, 1.62], "for_holes": [2.36, 2.5]}}, "upward_field_in_the_film_MV_per_cm": {"r²SCAN+rVV10": -0.9, "PBEsol": -0.8, "LDA": -0.7, "RPBE": -0.9, "TASK": -1.2}, "r²SCAN+rVV10_in_the_middle": {"upward_polarisation_of_its_structure_at_no_field_uC_per_cm2": -56.0, "upward_displacement_field_uC_per_cm2": -56.4, "strain_across_the_film_percent": -0.2}, "r²SCAN+rVV10_cation_planes_from_the_bottom": {"height_A": [0.0, 2.49, 5.0, 7.52, 10.05, 12.59, 15.11, 17.47], "cations'_offset_above_their_layer's_anions_A": [null, -0.31, -0.31, -0.3, -0.3, -0.28, -0.24, null], "that_offset_in_the_bulk_A": [-0.29, -0.29, -0.29, -0.29, -0.29, -0.29, -0.29, -0.29], "states_at_the_Fermi_level_per_eV_and_cation": [0.21, 0.0084, 0.00059, 4.7e-05, 1.7e-05, 0.0003, 0.0033, 0.02], "nearest_phase_of_each_pair_of_neighbouring_layers": ["polar downwards", "polar downwards", "polar downwards", "polar downwards", "polar downwards", "polar downwards", "polar downwards, but distorted"], "cations'_mean_Bader_charge_e": [2.29, 2.66, 2.67, 2.67, 2.67, 2.67, 2.67, 2.6]}, "r²SCAN+rVV10_interfaces": {"bottom": {"outermost_cations_to_the_electrode's_first_plane_A": 2.56, "that_plane's_buckling_A": 0.33, "outermost_non-metals'_heights_beyond_those_cations_A": {"O": [0.32, 0.36, 0.43, 0.46, 0.52, 0.91]}, "contacts_from_the_film_to_the_electrode": [{"pair": "O–W", "per_nm2": 8.8, "shortest_and_mean_A": [2.02, 2.09]}, {"pair": "Zr–W", "per_nm2": 15.1, "shortest_and_mean_A": [2.82, 3.26]}, {"pair": "Hf–W", "per_nm2": 15.1, "shortest_and_mean_A": [2.85, 3.31]}], "Bader_charge_of_the_electrode's_nearer_half_e_per_nm2": -0.05, "outermost_non-metals'_mean_Bader_charges_e": {"O": -1.26}, "search": "PET-MAD relaxed 192 structures, and DFT tried 4. In J/m² over the chosen one they had 0.00, 0.08, 0.11, 0.12 in r²SCAN+rVV10, roughly, and 0.00, 0.07, 0.09, 0.11 on PET-MAD."}, "top": {"outermost_cations_to_the_electrode's_first_plane_A": 2.67, "that_plane's_buckling_A": 0.23, "outermost_non-metals'_heights_beyond_those_cations_A": {"O": [1.03, 1.2, 1.26, 1.27, 1.39, 1.43]}, "contacts_from_the_film_to_the_electrode": [{"pair": "O–W", "per_nm2": 20.2, "shortest_and_mean_A": [2.03, 2.16]}, {"pair": "Si–W", "per_nm2": 7.6, "shortest_and_mean_A": [2.52, 2.84]}], "the_film_is_reconstructed_here": "Its atoms under the outermost cations lie up to 0.8 Å from the bulk's sites.", "this_face_has_reacted": "The electrode took 1 of the film's O in each cell, against 6 of its cations in a plane.", "Bader_charge_of_the_electrode's_nearer_half_e_per_nm2": 5.46, "outermost_non-metals'_mean_Bader_charges_e": {"O": -1.31}, "search": "PET-MAD relaxed 192 structures, and DFT tried 4. In J/m² over the chosen one they had 0.00, 0.04, 0.11, 0.12 in r²SCAN+rVV10, roughly, and 0.00, 0.00, 0.04, 0.08 on PET-MAD."}}, "r²SCAN+rVV10_structure": {"formula": "O96Si6Hf21Zr21W55", "cell_A": [[5.245, 0.0, 0.0], [0.005, 15.105, 0.0], [0.859, 7.394, 31.506]], "only_these_atoms_are_printed": "those from 0.7 Å inside the outermost cations' planes to 3.7 Å outside", "atoms_x_y_z_A": "W 2.65 5.62 -2.74; W 4.99 6.96 -2.74; W 1.60 11.11 -2.61; W 0.80 1.50 -2.60; W 1.19 13.85 -2.59; W 3.71 0.14 -2.59; W 3.92 12.46 -2.56; W 2.05 8.32 -2.48; W 4.53 9.75 -2.43; W 0.35 4.32 -2.42; W 3.12 2.83 -2.41; O 3.79 13.87 -0.91; O 1.15 13.94 -0.52; O 1.92 8.30 -0.46; O 4.50 9.45 -0.43; O 0.51 4.30 -0.36; O 3.13 3.05 -0.32; Zr 2.42 0.29 -0.08; Zr 2.56 10.18 0.00; Hf 5.08 2.43 0.00; Hf 5.13 12.50 0.02; Zr 2.50 4.98 0.02; Hf 5.24 7.61 0.05; O 2.06 3.94 16.81; O 4.69 13.80 16.82; O 4.63 3.81 16.86; O 2.07 13.97 16.89; Si 3.04 7.91 17.16; Si 0.69 4.72 17.42; Si 0.40 9.75 17.47; Si 3.32 12.98 17.58; Si 3.28 2.95 17.59; Si 0.67 14.76 17.60; O 5.06 10.95 18.50; O 0.64 5.83 18.67; O 2.93 7.53 18.73; O 0.31 8.56 18.73; O 2.23 10.28 18.86; O 0.76 3.49 18.89; W 1.06 11.72 20.00; W 2.62 3.38 20.05; W 0.58 14.42 20.09; W 3.04 0.69 20.14; W 3.44 13.14 20.14; W 3.86 10.47 20.14; W 0.15 1.96 20.17; W 4.94 4.74 20.20; W 4.48 7.52 20.20; W 2.15 6.14 20.21; W 1.64 8.88 20.23"}}, "notes_on_the_results": {"doubts": ["With the film polarised downwards, the top face reacted in the search and isn't abrupt, as the electrode took 1 of the film's O in each cell, against 6 of its cations in a plane."]}, "run_times": ["r²SCAN+rVV10 relaxation of the film's bulk crystal in VASP (12 atoms): 974 s on 32 vCPUs (AMD EPYC).", "r²SCAN+rVV10, PBEsol, LDA, RPBE, TASK band edges of the film's bulk crystal in VASP (12 atoms): 110 s on 32 vCPUs (AMD EPYC).", "HSE06 band edges of the film's bulk crystal in VASP (12 atoms): 2,856 s on 32 vCPUs (AMD EPYC).", "r²SCAN+rVV10 Berry phases and PBEsol optical permittivity of the film's bulk crystal in VASP (12 atoms): 1,084 s on 32 vCPUs (AMD EPYC).", "r²SCAN+rVV10 relaxation of an electrode's bulk crystal in VASP (2 atoms): 181 s on 16 vCPUs (AMD EPYC).", "search for an interface's structure with the learned potential PET-MAD, 4 runs (127 atoms): 578 to 907 s each on 32 vCPUs (AMD EPYC, Intel Xeon).", "first relaxation of a capacitor with the learned potential PET-MAD, 18 runs (163 to 199 atoms): 15 to 67 s each on 8 vCPUs (AMD EPYC, Intel Xeon).", "r²SCAN+rVV10 relaxation of a capacitor in VASP, with steps from PET-MAD, 20 runs (163 to 199 atoms): 1,349 to 6,987 s each on 32 vCPUs (AMD EPYC, Intel Xeon).", "r²SCAN+rVV10 single point of a capacitor in VASP, with Bader charges by critic2, 3 runs (199 atoms): 1,229 to 2,313 s each on 32 vCPUs (AMD EPYC, Intel Xeon).", "PBEsol, LDA, RPBE single points of a capacitor in VASP, 3 runs (199 atoms): 1,542 to 1,915 s each on 32 vCPUs (AMD EPYC).", "PBEsol single point of a capacitor in VASP, 3 runs (199 atoms): 1,165 to 2,415 s each on 32 vCPUs (AMD EPYC, Intel Xeon).", "r²SCAN+rVV10 single point of a capacitor with spin in VASP, 3 runs (199 atoms): 2,469 to 2,715 s each on 32 vCPUs (AMD EPYC).", "TASK single point of a capacitor in VASP, 3 runs (199 atoms): 1,258 to 2,217 s each on 32 vCPUs (AMD EPYC, Intel Xeon).", "r²SCAN+rVV10 band edges and Berry phase of a crystal that repeats the film's middle in VASP, 3 runs (12 atoms): 81 to 117 s each on 32 vCPUs (AMD EPYC).", "tighter r²SCAN+rVV10 single point of a capacitor with spin in VASP (199 atoms): 4,264 s on 32 vCPUs (AMD EPYC)."]}